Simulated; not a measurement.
{"formula": "CsTmS2", "space_group": "R-3m", "property": "point defect", "of": {"defect": "interstitial Cs"}, "method": {"name": "HSE06 supercell at one k-point, with the atoms held where r²SCAN+rVV10 left them after a search in PBEsol, and corrected for its size", "program": "VASP 6.6.1, with our DFT code for the band gap and the permittivities, and pydefect 0.10.1 for the correction"}, "notes": ["Charges from +1 to −1 were calculated, in a supercell of 48 atoms whose images lie 11.5 Å apart. There, at one mean-value k-point, away from Γ, VASP relaxed six defect structures with PBEsol, and then, with r²SCAN+rVV10, the best at each charge that the defect held. A relaxation stops, often at its first step in the second functional, once it is predicted to gain under 4 meV more in the first or 8 meV in the second, and that gain is counted. One that runs out of steps may have up to 50 meV left. The size correction (after Kumagai and Oba) uses a static permittivity of 8.8 to 12.7 by axis.", "Only its likeliest places were calculated, so a lower one may have been missed. Only the nearest neighbours are listed, so longer bonds may be left out.", "The remaining notes are on the crystal's structure and ground state.", "Tm is calculated as trivalent, with its 4f electrons held in the core, so their moment and levels are left out. Its PAW file is pslibrary's, regenerated with an added f projector that was set by agreement with VASP.", "Tm's empty 4f level may really lie below the conduction band, and narrow the gap.", "The gap in r²SCAN+rVV10 is usually too narrow, unless a real 4f level lies inside it."], "caution": "Some of these results are doubtful; see the notes after them.", "structure": {"cell": {"a": 3.995, "c": 23.999}, "sites": [["Cs", "3a", 0, 0, 0], ["Tm", "3b", 0, 0, 0.5], ["S", "6c", 0, 0, 0.2269]], "relaxed_in": "r²SCAN+rVV10", "starting_structure": "a calculated one from the Materials Project"}, "values": {"host_band_gap_eV": 3.0, "stable_charges": [1, 0], "transition_levels": [{"charges": "+1/0", "above_valence_band_eV": 2.95, "below_conduction_band_eV": 0.05, "kind": "shallow donor"}]}, "ground_state": {"method": "r²SCAN+rVV10", "program": "our DFT code", "energy_above_hull_meV_per_atom": 0, "magnetic_order_without_4f_moments": "none"}, "notes_on_the_results": {"notes": ["VASP then ran HSE06 on two of the defect's structures and on the perfect cell, with the atoms held. Those are the states that were stable in r²SCAN or might become so, and the hybrid hasn't tested any other charge. The valence-band top is the perfect cell's highest level, moved by r²SCAN's step from its k-point to the true top, and the gap of 3.0 eV is HSE06's by our DFT code. The 4f electrons of Tm are held in the core, so any band edge, level or trapping that they would bring is left out.", "As the Fermi level rises through the gap, the defect's charge goes from +1 to 0. (+1/0) is shallow: no deeper state of its electron was found, and a hydrogen-like model with a calculated band mass of 0.44 free-electron masses binds it by roughly 0.048 eV. No negative state was found to be stable in the gap.", "Counting from the valence-band top, the study from r²SCAN+rVV10's energies, in the same gap, has (+1/0) shallow, about 0.048 eV from the conduction-band bottom by a hydrogen-like model.", "At a charge of +1, it has 4 S at 3.07 to 3.17 Å, 3 Cs at 3.16 to 3.20 Å and 1 Tm at 3.56 Å, and 3 Cs atoms have moved 0.7 to 0.9 Å away from it.", "In HSE06 some of the charge is in a band at a charge of 0, so that state is left out.", "These further numbers aren't settled. A state at a charge of 0 isn't counted, since some of the charge is in a band. If it is counted, then by HSE06's own states, at +1 and 0, (+1/0) lies 0.05 eV inside the conduction band. The energy of so spread an electron depends on the cell. At its one k-point, the perfect crystal's lowest empty level lies 0.30 eV above the conduction-band bottom, and the electron gains up to 0.10 eV by exchange with itself.", "A shallow level's depth isn't the hybrid's own, since the model takes its mass and permittivity from the study in r²SCAN. HSE06 often makes so wide a gap too narrow, by a few tenths of an eV or, in the widest, by over 2 eV, so levels may lie further from one edge or both than is given, and one just inside the true gap may be missed.", "Another form of this crystal is 2 meV per atom lower, so this one may be unstable to a distortion that this supercell can't hold."], "on_the_method": {"known_error": "This sort of defect wasn't checked systematically, but donors' levels deeper than 0.1 eV were 0.3 eV from measured ones on average, and anion vacancies' 0.5 eV."}}, "run_times": {"this_property": ["Our DFT code, r²SCAN single point, 2 runs (4 atoms): 5 s (100 k-points) and 6 s (392 k-points) on 4 vCPUs (AMD EPYC).", "Our DFT code, r²SCAN single point with band energies, 3 runs (4 atoms): from 6 s (100 k-points, bands at 13 k-points) to 7 s (100 k-points, bands at 60 k-points) on 4 vCPUs (AMD EPYC), summing to 19 s.", "Our DFT code, HSE06 single point with band energies (4 atoms, 100 k-points, bands at 1 k-point): 16 s on 16 vCPUs (AMD EPYC).", "Our DFT code, r²SCAN DFPT Γ-point phonons, permittivity and Born charges with their ground state (4 atoms, 100 k-points, 240-point k-mesh for the field's response in a reduced basis, 1,600-point k-mesh for the sum of the electric susceptibility): 3.3 min on 4 vCPUs (AMD EPYC).", "pydefect, finite-size charge corrections, 7 runs: 2 s each on 4 vCPUs, summing to 14 s.", "Its runs, timed or not, include those on the perfect crystal, and the semilocal search for the defect's structures."]}}